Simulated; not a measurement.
{"property": "XPS core-level shifts at a defect", "host": "4H-SiC", "formula": "SiC", "space_group": "P6_3mc", "defect": "Cl on a site of C next to a vacancy of C", "symbol": "Cl_C–v_C(+3)", "charge": 3, "series": ["Core-level shifts of Cl in 4H-SiC", "Core-level shifts of the host's atoms around a guest on a site of C next to a vacancy of C in 4H-SiC"], "method": "Every value is calculated by DFT, and not measured, in the plane-wave PAW program VASP 6.6.1. The cell has 160 sites, on a lattice from r²SCAN in our DFT code, with one mean-value k-point, a cutoff of 410 eV and the PAW files C, Cl_GW and Si_GW. The start is the lowest state of this charge in an earlier search of many sites, shapes and spins, in r²SCAN and HSE06. Its relaxation is in the meta-GGA r²SCAN, as a closed shell. That state's bonds, charges and core levels are used to choose at most three atoms, within 5.5 Å of the defect. On that structure, r²SCAN, the screened hybrid HSE06 and the GGA PBEsol give each one's binding energy as the difference of two total energies (ΔSCF), without and with a whole core hole. Its electron leaves the cell, the valence electrons relax, and the atoms and the other core electrons are held. The hole has no spin, and there is no spin–orbit coupling. Such an energy holds a constant of the PAW file, so only its shift is given, from a reference in the same supercell. Our own code aligns each cell with the perfect one by its far atoms' core levels, and takes out the potential of a charged defect's images, as Kumagai and Oba's point charges (Phys. Rev. B 89, 195205) in the crystal's calculated static permittivity. Bader charges are from critic2, with the smooth valence density summed in the whole density's basins, so they can differ from all-electron ones. The warm-ups start from neutral atoms' density, which in a charged cell draws a harmless warning from VASP's mixer (BRMIX).", "definitions": "A positive shift is to a higher binding energy. It's that between two peaks of one sample, with one Fermi level, in the limit of few defects. A defect that moves the Fermi level also moves all the peaks together, which isn't counted. A charged defect's own potential is counted, with no screening by free carriers or by a nearby defect of the other sign. The initial-state part is from the Kohn–Sham core level in the ground state, and the screening part is the rest, which is negative where the electrons screen the hole better than at the reference. The final state is the one that an SCF with a closed shell reached, and there are no satellites, widths or intensities. Few atoms lie beside a dilute defect, so a shift doesn't show that its peak could be seen. A small v is a vacancy.", "lab_check": "This method missed its lab check, whose mark was a mean miss of 25%. On 36 shifts of a host's atom with one or two known bonds changed, r²SCAN's mean miss was 0.63 eV, or 56% of the measured shifts' mean size (59% in HSE06 and 52% in PBEsol). Of the 34 that were measured at 0.3 eV or more, it gave 33 the right sign and 1 almost no shift, but it gave the smaller shift of Si–H in silicon the wrong sign. All are lines of O, C, Si, Ge or As, so no metal's line was checked, and none was measured at a lone defect in a bulk crystal. They are of the same bond at a surface, at an interface or in a film, where its strain, screening and charge differ. Our shift was too large in 13 of the 14 where our defect was charged (mostly O–H), and too small in 15 of the 22 where it was neutral. On 6 shifts between two forms of a guest, mostly in heavily doped or implanted samples, r²SCAN's mean miss was 2.55 eV (89%), with every sign right. Most of that miss is from two shifts in SiO₂ between forms of opposite charge, which it made about 2.5 times too large.", "known_error": "In our tests in r²SCAN, a cell about twice as large moved 35 shifts at 16 charged defects by a mean 0.02 eV (1.5% of their mean size) and at most 0.08, and 12 shifts at 6 neutral ones by a mean 0.04 eV (6%) and at most 0.15, at a deep defect in silicon. A cutoff of 600 eV with harder PAW files for the light elements moved 20 shifts by a mean 0.01 eV (0.7%). Like atoms' core levels in the perfect cells differ by up to 0.04 eV, and mostly by under 0.01, so a shift of under 0.1 eV means little. Searching 61 defects again, with three times the random moves, found a lower state at 7 of their 183 stable charges (4%).", "notes": ["Any electrons in the empty site are counted in its neighbours' Bader charges, and can be shared out unevenly among like atoms, so only their sum is reliable.", "In our tests on a few gas molecules, the frozen core of this PAW file for Si made Si 2p shifts about 10% larger than all-electron ΔSCF's in PySCF with bonds to F or Cl, and about 20% with bonds to O."], "lines": [{"line": "Cl 2p", "atom": "Cl1", "which": "the defect's own Cl", "neighbours_in_r²SCAN": "4 Si at 2.24 to 2.61 Å", "Bader_charge_in_r²SCAN_e": -0.91, "against": "the line of Cl_C(+3) in the same crystal", "shift_eV": {"r²SCAN": -0.36, "HSE06": -0.37, "PBEsol": -0.35}, "agreement_between_methods": "The three methods agree on the sign. They span 0.02 eV, or 6% of their mean size.", "parts_in_r²SCAN_eV": {"initial_state": -0.37, "screening": 0.01}, "alignment_and_images_included_in_r²SCAN_eV": -0.07, "reference_sites_in_r²SCAN": [{"neighbours": "4 Si at 2.28 to 2.38 Å", "Bader_charge_e": -0.92}]}, {"line": "Si 2p", "atom": "Si2", "which": "the Si whose bonds the defect changes most, or one of several such, which is on or near a site of its own, 1.4 Å from the nearest part of the defect", "neighbours_in_r²SCAN": "2 C at 1.91 Å and 1 Si at 2.33 Å", "Bader_charge_in_r²SCAN_e": 1.14, "against": "the line of Si on the same kind of site in the perfect crystal", "shift_eV": {"r²SCAN": 0.77, "HSE06": 0.87, "PBEsol": 0.82}, "shift_from_the_mean_line_of_all_its_sites_eV": {"r²SCAN": 0.78, "HSE06": 0.89, "PBEsol": 0.84}, "agreement_between_methods": "The three methods agree on the sign. They span 0.10 eV, or 12% of their mean size.", "parts_in_r²SCAN_eV": {"initial_state": 1.38, "screening": -0.61}, "alignment_and_images_included_in_r²SCAN_eV": 0.99, "reference_sites_in_r²SCAN": [{"share": 0.5, "neighbours": "4 C at 1.88 to 1.89 Å", "Bader_charge_e": 2.74, "shift_from_the_mean_eV": -0.02}, {"is_this_atom's": true, "share": 0.5, "neighbours": "4 C at 1.89 to 1.90 Å", "Bader_charge_e": 2.73, "shift_from_the_mean_eV": 0.02}]}, {"line": "C 1s", "atom": "C17", "which": "of the C at and around the defect, the one with the largest initial-state shift, which is on or near a site of its own, 3.1 Å from the nearest part of the defect", "neighbours_in_r²SCAN": "4 Si at 1.82 to 1.91 Å", "Bader_charge_in_r²SCAN_e": -2.72, "against": "the line of C on the same kind of site in the perfect crystal", "shift_eV": {"r²SCAN": 1.45, "HSE06": 1.46, "PBEsol": 1.4}, "shift_from_the_mean_line_of_all_its_sites_eV": {"r²SCAN": 1.42, "HSE06": 1.43, "PBEsol": 1.38}, "agreement_between_methods": "The three methods agree on the sign. They span 0.06 eV, or 4% of their mean size.", "parts_in_r²SCAN_eV": {"initial_state": 1.54, "screening": -0.09}, "alignment_and_images_included_in_r²SCAN_eV": 0.96, "reference_sites_in_r²SCAN": [{"is_this_atom's": true, "share": 0.5, "neighbours": "4 Si at 1.88 to 1.90 Å", "Bader_charge_e": -2.73, "shift_from_the_mean_eV": -0.03}, {"share": 0.5, "neighbours": "4 Si at 1.89 Å", "Bader_charge_e": -2.73, "shift_from_the_mean_eV": 0.03}]}], "structure_in_r²SCAN": {"shape": "One Cl lies on a 4-fold site of C, with 4 Si at 2.24 to 2.61 Å. A 4-fold site of C is empty, 3.06 Å from the Cl. Of the host's other atoms, these have drawn together: Si–Si from 3.08 to 2.33 Å. The empty site of C is of kind 2 of 2, which has 4 Si at 1.89 Å in the perfect crystal. The site of C that holds Cl is of kind 1 of 2, which has 4 Si at 1.88 to 1.90 Å in the perfect crystal.", "largest_force_eV_per_Å": 0.03, "triplet_above_the_closed_shell_at_this_structure_and_k_point_eV": 1.22, "nearest_and_most_shifted_atoms": {"columns": "atom, x, y and z (Å from the defect's middle), Bader charge (e), and initial-state shift (eV; C 1s, Cl 2p and Si 2p) from its own site in the perfect crystal, or for one of the defect's own atoms from its reference", "rows": ["Cl1 0.763 0.442 1.252 -0.91 -0.37", "Si2 0.475 0.276 -1.339 +1.14 +1.38", "Si3 -2.347 0.447 -0.537 +2.17 +1.62", "Si4 -0.786 -2.257 -0.536 +2.17 +1.60", "Si5 -0.604 -0.346 -3.309 +2.33 +0.67", "Si6 -1.047 -0.604 2.061 +2.73 +2.08", "Si7 2.595 -0.608 2.031 +2.72 +1.90", "Si8 0.773 2.556 2.033 +2.72 +1.91", "C9 -2.226 -1.283 -3.724 -2.68 +1.14", "C10 2.235 -0.472 -1.305 -2.65 +1.35", "C11 0.711 2.176 -1.305 -2.65 +1.34", "C12 0.750 -3.068 -1.257 -2.66 +1.38", "C13 -2.279 2.184 -1.255 -2.66 +1.38", "C14 -2.301 -3.076 -1.239 -2.69 +1.19", "C15 -3.815 -0.454 -1.244 -2.69 +1.19", "C16 -0.775 3.128 1.273 -2.72 +1.33", "C17 -2.338 0.449 1.326 -2.72 +1.54", "C18 -0.779 -2.251 1.327 -2.72 +1.54"]}, "references": {"Cl_C(+3)": "One Cl lies on a 4-fold site of C, with 4 Si at 2.28 to 2.38 Å. The site of C that holds Cl is of kind 2 of 2, which has 4 Si at 1.89 Å in the perfect crystal."}, "primitive_cell_Å": ["3.0779 0.0000 0.0000", "-1.5390 2.6655 0.0000", "0.0000 0.0000 10.0772"], "supercell_matrix": [[0, 4, 0], [2, -1, -1], [-5, -2, 0]], "nearest_image_Å": 12.3}, "run_times": ["r²SCAN relaxation in VASP, with core levels and a triplet's single point, 2 runs (159 to 160 atoms): 279 to 345 s each on 16 vCPUs (AMD EPYC).", "r²SCAN relaxation of the perfect cell in VASP, with core levels and Bader charges (160 atoms): 369 s on 16 vCPUs (AMD EPYC).", "r²SCAN single point in VASP, and its Bader charges in critic2, 3 runs (159 to 160 atoms): 209 to 294 s each on 16 vCPUs (AMD EPYC).", "r²SCAN single points without a core hole and with each, in VASP, from a semilocal warm-up, 4 runs (159 to 160 atoms): 379 to 904 s each on 16 vCPUs (AMD EPYC).", "HSE06 single point without a core hole, in VASP, from a semilocal warm-up, 3 runs (159 to 160 atoms): 471 to 722 s each on 16 vCPUs (AMD EPYC).", "HSE06 single point with a core hole, in VASP, from a semilocal warm-up, 8 runs (159 to 160 atoms): 397 to 755 s each on 16 vCPUs (AMD EPYC, Intel Xeon).", "PBEsol single points without a core hole and with each, in VASP, from a semilocal warm-up, 4 runs (159 to 160 atoms): 153 to 422 s each on 16 vCPUs (AMD EPYC).", "PBEsol single point without a core hole, in VASP, from a semilocal warm-up (160 atoms): 72 s on 16 vCPUs (AMD EPYC)."]}